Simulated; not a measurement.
{"formula": "Sc6PtSe2", "space_group": "P-62m", "property": "electric field gradients and quadrupole couplings", "method": {"name": "r²SCAN", "program": "dft", "known_error": "In our tests on 74 crystals, none a known magnet or with a U, 83 quadrupole couplings lay typically 10% from the measured ones, but small ones can be far off, and in four salts with nearly degenerate d orbitals Fe's Mössbauer splittings were mostly 1.6 to 3 times too large."}, "notes": ["The gradients are for atoms at rest. Vzz is the tensor's principal value of largest size. A coupling is the size of eQVzz/h, for the isotope's tabulated quadrupole moment Q (Stone, IAEA, INDC(NDS)-0833, 2021). A site's number counts its element's sites in the structure's order.", "Spin–orbit coupling is left out, which can move the gradients at and beside Pt. In our tests it moved some heavy elements' by next to nothing, and Bi's in Bi₂Se₃ by over half.", "The gradients are those of the magnetic state, whose order, uneven filling of the orbitals or slight distortion can give a site a gradient or an asymmetry that the structure's symmetry forbids. Where it makes a site's atoms differ, the largest is given. An NQR line leaves out the hyperfine field of that order, which would split it."], "caution": "Some of these results are doubtful; see the notes after them.", "values": {"sites": {"Sc1": {"Vzz_1e21_V_per_m2": -3.56, "asymmetry": 0.17, "Vzz_axis": "at right angles to c (towards a neighbouring Pt)", "isotope": "45Sc", "quadrupole_coupling_size_MHz": 18.9, "highest_NQR_line_MHz": 4.05}, "Sc2": {"Vzz_1e21_V_per_m2": -3.32, "asymmetry": 0.61, "Vzz_axis": "along c", "isotope": "45Sc", "quadrupole_coupling_size_MHz": 17.6, "highest_NQR_line_MHz": 3.63}, "Pt": {"Vzz_1e21_V_per_m2": null}, "Se": {"Vzz_1e21_V_per_m2": -4.91, "asymmetry": 0.0}}}, "structure": {"cell": {"a": 7.52, "c": 3.714}, "sites": [["Sc", "3f", 0.3998, 0, 0], ["Sc", "3g", 0.7445, 0, 0.5], ["Pt", "1a", 0, 0, 0], ["Se", "2d", "1/3", "2/3", 0.5]], "relaxed_in": "r²SCAN", "starting_structure": "a calculated one from the Alexandria database"}, "ground_state": {"method": "r²SCAN", "program": "dft", "energy_above_hull_meV_per_atom": 101, "magnetic_order": "ferromagnetic", "kind_of_order_is_decided_in_this_method": false}, "notes_on_the_results": {"notes": ["In 10²¹ V/m², Vzz comes out as +32.9 (asymmetry 0.00) at Pt. That isn't given as a value, since it's what is left of large parts that cancel, on which our codes have disagreed.", "At Se, a coarser mesh of k-points may change the gradient by up to a quarter, or by 0.04 × 10²¹ V/m² where it is small.", "The remaining notes are on the crystal's structure and ground state.", "The magnetic order is undecided, since the lowest states are too close to rank with confidence. DFT often gives a metal weak moments that the real one lacks, so this one's may not be real."]}, "run_times": {"this_property": ["r²SCAN single point with electric field gradients, 2 runs (9 atoms, spin-polarised): 44 s (1,377 k-points) and 94 s (2,662 k-points) on 16 vCPUs (AMD EPYC)."]}}